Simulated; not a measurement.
{"formula": "ZrGeO4", "space_group": "I4_1/a", "property": "the elastic constants, and the bulk, shear and Young's moduli, in HSE06", "method": {"name": "small strains in HSE06, starting from the crystal as relaxed in HSE06", "program": "dft", "run_in": "HSE06", "as_run": ["The DFT code strained the relaxed crystal in HSE06. Its stresses are corrected for a coarse k-mesh by runs of r²SCAN."], "in_general": "The crystal is relaxed in HSE06, with D3 dispersion if its ground state is in HSE06+D3 or has layers, chains or molecules, and strained slightly along each independent direction, in its magnetic order. Each cell's atoms are relaxed on a coarse k-mesh, and r²SCAN's change of stress on a fine one corrects for that, except in magnetic, correlated or nearly gapless insulators. The moduli are Hill's means at 0 K. The DFT code relaxes the crystal and each strained cell's atoms, and gives the stresses. Our own scripts combine them and fit the constants."}, "notes": ["The DFT code strained the relaxed crystal in HSE06. Its stresses are corrected for a coarse k-mesh by runs of r²SCAN."], "values": {"bulk_modulus_in_HSE06_in_GPa": 231, "shear_modulus_in_HSE06_in_GPa": 99, "Young's_modulus_in_HSE06_in_GPa": 260}, "structure": {"origin_choice": 2, "cell": {"a": 4.862, "c": 10.555}, "sites": [["Zr", "4a", 0, 0.25, 0.125], ["Ge", "4b", 0, 0.25, 0.625], ["O", "16f", 0.1721, 0.0169, 0.2933]], "relaxed_in": "HSE06", "starting_structure": "a measured one from the Crystallography Open Database"}, "notes_on_the_results": {"notes": ["Elastic constants in GPa (atoms relaxed under strains of about 1%, x along a and y in the plane of a and b): C₁₁ = 430, C₁₂ = 182, C₁₃ = 141, C₃₃ = 322, C₄₄ = 79.7, C₆₆ = 110, C₁₆ = 22.8.", "A polycrystal, by Hill's mean: bulk modulus 231 GPa, shear modulus 99.1 GPa, Young's modulus 260 GPa, Poisson's ratio 0.31.", "Held at the hybrid's lattice and not its own, and with its atoms relaxed, r²SCAN gives a bulk modulus of 237 GPa and a shear modulus of 99.8 GPa."]}, "run_times": {"this_calculation": ["r²SCAN relaxation in a fixed cell for the elastic constants, 4 runs (12 atoms, 144 k-points): from 11 s to 37 s (both of those: 4 steps) on 4 vCPUs, summing to 90 s.", "r²SCAN relaxation in a fixed cell for the elastic constants (12 atoms, 144 k-points, 5 steps): 11 s on 16 vCPUs (Intel Xeon).", "HSE06 relaxation in a fixed cell for the elastic constants, 4 runs (12 atoms, 32 k-points): from 8 s to 33 s (both of those: 3 steps) on 16 vCPUs, summing to 77 s.", "r²SCAN single point for the elastic constants, 8 runs (12 atoms): from 4 s (32 k-points) to 13 s (144 k-points) on 4 vCPUs, summing to 54 s.", "Together these used 33 vCPU-minutes."]}}